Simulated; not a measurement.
{"formula": "TaCrP", "space_group": "Pnma", "property": "surface energy and work function", "of": {"face": "(0 0 1)", "termination": "Ta, with P at 0.30 Å beneath it as cut"}, "method": {"name": "r²SCAN on a slab", "program": "dft", "known_error": "In our r²SCAN tests on four faces of Fe and Ni, work functions were 0.25 to 1.0 eV too low, and Fe's mean surface energy matched measurement; other magnets' are untested."}, "notes": ["Those differ slightly, which adds to the error of any difference between the runs, and can by itself fail a check.", "The slab was started in the crystal's magnetic order, and no other was tried at the face.", "The surface stress is rough: in our test on one face of a metal, it went from 0.8 to 1.9 N/m with the mesh and the thickness.", "The moments are sizes, for each element's outermost atoms, however deep those lie. Each is within a sphere whose radius is about 0.4 of its atom's shortest bond, so a change in that bond at the face changes the value by that alone.", "The cut breaks 27.4 Ta–Cr (2.85 to 2.95 Å), 18.2 Ta–P (2.60 Å), 9.1 Cr–P (2.39 Å) and 9.1 Ta–Ta (3.33 Å) bonds per nm², for the two new faces together.", "The slab is bare and stoichiometric. A learned potential (PET-OMat) chose its cut and starting positions, from which r²SCAN relaxed it. A reconstruction may have been missed, and no other thickness was tried.", "The values leave out spin–orbit coupling.", "The remaining notes are on the crystal's structure and ground state.", "r²SCAN can give a metal moments that are too large, or that the real one lacks, and can choose the wrong order."], "values": {"surface_energy_J_per_m2": 2.69, "work_function_eV": 4.15, "tensile_surface_stress_averaged_over_directions_N_per_m": 2.0, "outer_atoms_move_out_from_slab_middle_A": {"Ta": -0.18}, "moment_within_spheres_of_topmost_atoms_μB": {"Cr": 2.1}, "their_moment_within_spheres_in_the_crystal_μB": {"Cr": 1.69}}, "structure": {"cell": {"a": 6.244, "b": 3.512, "c": 7.36}, "sites": [["Ta", "4c", 0.03, 0.25, 0.1719], ["Cr", "4c", 0.1435, 0.25, 0.5614], ["P", "4c", 0.2695, 0.25, 0.8688]], "relaxed_in": "r²SCAN", "starting_structure": "a calculated one from the Materials Project", "slab": {"atoms": 24, "thickness_A": 14.7, "surface_cell": {"a": 3.51, "b": 6.24, "gamma": 90.0}}}, "ground_state": {"method": "r²SCAN", "program": "dft", "energy_above_hull_meV_per_atom": 0, "magnetic_order": "ferromagnetic"}, "notes_on_the_results": {"notes": ["Another cut of this face gives 2.13 J/m²."]}, "run_times": {"this_property": ["The learned potential PET-OMat, first guess at the structure, which DFT may not use (12 atoms): 10 s on 4 vCPUs (AMD EPYC).", "The learned potential PET-OMat, screening and relaxations of candidate slabs, 3 runs (at most 96 atoms): from 43 s (1 face) to 2.8 min (13 faces) on 16 vCPUs, summing to 4.2 min.", "r²SCAN relaxation in a fixed cell, with its SCF unconverged (60 atoms, 20 k-points, spin-polarised, cell with vacuum): 25 min on 16 vCPUs (AMD EPYC).", "r²SCAN relaxation in a fixed cell (60 atoms, 20 k-points, spin-polarised, cell with vacuum, 7 steps): 98 min on 32 vCPUs (AMD EPYC).", "r²SCAN single point, 7 runs (spin-polarised): from 29 s (12 atoms, 1,296 k-points) to 3.4 min (60 atoms, 48 k-points, cell with vacuum) on 16 vCPUs, summing to 11 min.", "r²SCAN relaxation in a fixed cell, 3 runs (24 atoms, spin-polarised, cell with vacuum): from 62 s (66 k-points, 5 steps) to 2.0 min (66 k-points, 6 steps) on 16 vCPUs (AMD EPYC), summing to 4.5 min.", "Together these used 65 vCPU-hours.", "These runs were for 4 cuts of its faces together."]}}